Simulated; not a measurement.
{"formula": "BaCaBiSbO6", "space_group": "P222", "property": "Bader charges", "method": {"name": "r²SCAN, with Bader's analysis of the density", "program": "our DFT code", "known_error": "In our tests on over 100 crystals, our DFT code's and VASP's mean charges of an element differed by 0.01 e in the median, and by about 0.3 e at most, in perchlorates, where our DFT code's match a calculation with all the electrons."}, "notes": ["A Bader charge is not an oxidation state: in a salt it's usually smaller, and in an alloy it also counts how the atoms share the space.", "Our own script averages the atoms' charges, and gives any maximum of the density on a bond between two like atoms of a non-metal or metalloid to those atoms.", "The values leave out spin–orbit coupling.", "The remaining notes are on the crystal's structure and ground state.", "With spin–orbit coupling a gap in r²SCAN is usually too narrow, so it needn't be nearer the real one than the gap without."], "caution": "The crystal's structure or ground state is in some doubt; see the notes after the results.", "structure": {"cell": {"a": 8.358, "b": 8.411, "c": 8.45}, "sites": [["Ba", "1a", 0, 0, 0], ["Ba", "1b", 0.5, 0, 0], ["Ba", "1c", 0, 0.5, 0], ["Ba", "1h", 0.5, 0.5, 0.5], ["Ca", "1d", 0, 0, 0.5], ["Ca", "1e", 0.5, 0.5, 0], ["Ca", "1f", 0.5, 0, 0.5], ["Ca", "1g", 0, 0.5, 0.5], ["Bi", "4u", 0.2523, 0.2496, 0.7411], ["Sb", "4u", 0.2521, 0.2481, 0.2614], ["O", "4u", 0.0231, 0.1971, 0.3082], ["O", "4u", 0.1991, 0.4763, 0.3005], ["O", "4u", 0.2095, 0.2592, 0.0312], ["O", "4u", 0.3023, 0.0159, 0.2475], ["O", "4u", 0.3141, 0.2214, 0.4895], ["O", "4u", 0.4802, 0.3081, 0.2083]], "relaxed_in": "r²SCAN", "starting_structure": "a calculated one from the Materials Project"}, "values": {"mean_charges_e": {"Ba": 1.59, "Ca": 1.64, "Bi": 1.96, "Sb": 3.01, "O": -1.37}, "mean_basin_volumes_Å3": {"Ba": 22.7, "Ca": 12.9, "Bi": 17.0, "Sb": 9.1, "O": 14.5}}, "ground_state": {"method": "r²SCAN", "program": "our DFT code", "energy_above_hull_meV_per_atom": 66, "magnetic_order": "none"}, "notes_on_the_results": {"notes": ["The remaining notes are on the crystal's structure and ground state.", "The ground state's band edges weren't searched for again with spin–orbit coupling, so its gap with that may be too wide.", "Without spin–orbit coupling, a wide gap in r²SCAN of an oxide of Bi is typically within about 10% of the measured edge of absorption."]}, "run_times": {"this_property": ["Our DFT code, r²SCAN single point with Bader charges (40 atoms, 96 k-points): 36 s on 16 vCPUs (AMD EPYC)."]}}